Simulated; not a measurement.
{"formula": "La2Co4GaAl", "space_group": "P-3m1", "property": "magnetic ground state among collinear orders", "method": {"name": "r²SCAN", "program": "dft", "known_error": "On metals of V to Ni other than oxides and halides in our tests, it told rightly whether a magnet has a net moment or is an antiferromagnet in 82 of 96, made strong magnets' net moments 14% too large on average, and gave moments to 13 of 22 that have no magnetic order. Its competing phases and elements may have used any of our builds. Put on one zero, their energies agreed within 0.13 meV per atom in nine of ten, but about one magnetic run in fifty ended in another state."}, "notes": ["The moments are spins alone, and a site's is that within a sphere whose radius is about 0.4 of its atom's shortest bond.", "A label such as Co1 counts that element's sites, in the structure's order.", "Moments that are too large can reverse the polarisation's sign, as they do in iron.", "r²SCAN puts the magnetic metals Cr, Fe and Co too low in energy beside many of their compounds, so one that has been made can seem unstable, most of all where that element is among its competing phases.", "In our tests r²SCAN made most magnetic metals' net moments too large, a few by over half. A weak moment can be several times too large, and even a large one may not be real."], "caution": "Some of these results are doubtful; see the notes after them.", "values": {"magnetic_order": "ferromagnetic", "kind_of_order_is_decided_in_this_method": true, "net_moment_μB_per_formula_unit": 6.1, "magnetisation_T": 0.45, "site_moments_μB": {"La": -0.05, "Co1": 1.64, "Co2": 1.68, "Al": -0.04}, "spin_polarisation_at_fermi_level_percent": -30, "list_of_orders": [{"order": "parallel spins", "energy_meV_per_magnetic_atom": 0}, {"order": "spins opposed in none of the Co2–Co2 pairs at 2.45 Å, none of the Co1–Co1 pairs at 2.45 Å and all of the Co1–Co2 pairs at 4.79 Å", "energy_meV_per_magnetic_atom": 10.4}, {"order": "spins opposed in 1/3 of the Co2–Co2 pairs at 2.45 Å, 1/3 of the Co1–Co1 pairs at 2.45 Å and half of the Co1–Co2 pairs at 4.79 Å", "energy_meV_per_magnetic_atom": 118}, {"order": "spins opposed in all of the Co2–Co2 pairs at 2.45 Å, none of the Co1–Co1 pairs at 2.45 Å and none of the Co1–Co2 pairs at 4.79 Å (0.2 to 1.6 μB on Co)", "energy_meV_per_magnetic_atom": 126}]}, "structure": {"cell": {"a": 4.202, "c": 10.277}, "sites": [["La", "2d", "1/3", "2/3", 0.2504], ["Co", "2d", "1/3", "2/3", 0.5176], ["Co", "2d", "1/3", "2/3", 0.9837], ["Ga", "1a", 0, 0, 0], ["Al", "1b", 0, 0, 0.5]], "relaxed_in": "r²SCAN", "starting_structure": "a calculated one from the Open Quantum Materials Database"}, "ground_state": {"method": "r²SCAN", "program": "dft", "energy_above_hull_meV_per_atom": 98}, "notes_on_the_results": {"notes": ["By their coarse meshes of k-points, the list's energies can be several meV off.", "The polarisation is averaged over about 0.1 eV, and is negative since it favours the minority spin.", "This is the lowest state found from 21 collinear starts. The list's distances and energies, per Co, are from rougher runs with fewer k-points, on the structure relaxed from parallel spins. With the two compared states relaxed and with the full k-points, the best other state lies 11.6 meV per Co higher. The list leaves out further states, from +126 up."]}}